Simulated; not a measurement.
{"material": "amorphous SiO₂/largely crystalline HfO₂ with an oxide layer of W, at 3.6×10¹⁴ cations/cm²", "family": "thinner and thicker dipole layers between amorphous silica and largely crystalline hafnia", "design": {"dopant": "W", "codopant": null, "share": 50, "cations": 4}, "added_cations_1e14_per_cm2": {"W": 3.63}, "method": "Learned potentials made this structure. NEP89 quenched the two films, and PET-MAD relaxed them, and then, with every mass set to 25 u, melted the middle of the stack at 5000 K, held it at 3200 K for 4.5 ps, cooled it to 1400 K in 9 ps and then to 100 K, and relaxed it. r²SCAN at 500 eV (PAW, Γ point, dipole correction) then relaxed it for up to 12 steps, towards 0.12 eV/Å. Atoms tagged 0 stayed where the potentials put them, and those tagged 2 moved as one body. The undoped stacks' and crystalline oxides' values were calculated beforehand in the DFT code, with the same PAW files. A threshold shift is the vacuum step of a blank, which is the same stack with a layer of HfO₂, less this stack's. The blank's layer has as many cations as this one. What HSE06 adds to the blank is taken from a blank with eight. No cell was tested for whether bonds still join the silica to the hafnia.", "check_against_measurements": "At this dose the method failed its check. With La, Al and Y, mean shifts from the blank were 0.165 V off, where predicting no shift gives 0.166, though the three came out in the measured order. From the stack with no layer, which wasn't the check's zero, they were 0.05 V off. The measured values were interpolated or scaled from other doses, and the other elements and quantities are unchecked at this one. No measured shift was compared for W.", "limits": "There is no silicon channel, gate metal or fixed charge, and the layer was put at the interface by hand. The potentials have no explicit long-range electrostatics. PET-MAD's energies favour large dipoles more than r²SCAN's do, so it probably exaggerates differences between layers. The slab's free faces can set its gap. The melt's height is fixed by an assumed volume for each oxide, which the added thickness mostly repeats.", "note": "This is one small glass. Its step scatters from glass to glass by 0.6 to 1.2 V, depending on the layer, so only the mean of many is a prediction. A state's shares are as the DFT code divides it among the atoms, and another division would give other shares.", "zero_of_the_shifts": "The blank only adds HfO₂ to HfO₂, which should shift nothing, yet its vacuum step lies 0.21 ± 0.05 V from that of the stack with no layer, for an unknown cause. So the zero of these shifts is unsure by about that much, and those from the blank were mostly more negative than the measured ones. This layer's mean shift is negative from the blank and positive from the stack with no layer, so the calculation doesn't show which way it moves a threshold.", "threshold_shift_of_all_cells_V": {"mean": -0.189, "standard_error": 0.075, "cells": 126, "mean_from_the_stack_with_no_layer": 0.023}, "r2SCAN": {"vacuum_step_hafnia_less_silica_eV": -2.066, "slab_gap_eV": 3.461, "highest_filled_state_shares": {"Si": 0.01, "O": 0.95, "Hf": 0.03, "W": 0.01}, "lowest_empty_state_shares": {"Si": 0.01, "O": 0.39, "Hf": 0.05, "W": 0.55}, "threshold_shift_V": 0.904, "largest_force_left_eV_per_angstrom": 0.106, "dopants": {"W": {"effective_coordination_number": 4.6, "oxygen_bond_angstrom": 1.85, "share_of_its_oxygens_on_Si": 0.15, "share_of_its_oxygens_on_Hf": 0.7}}, "Si_O_Si_bridges": 44, "oxygens_on_one_Si": 8, "O_O_bonds": 0}, "structure_from_the_learned_potentials": {"cell_angstrom": [10.5, 10.5, 29.0], "elements": "Si Si O O Si O O Si O Si Si Si O O O O Si Si O O O O Si O O O O O Si O Si O O O O O Si O Si O Si O O O O O O O O O Si O Si Si Si Si O Si O O O O O Si Si O O O O O O Si O Hf O Hf O O O O O O O O O Hf O Hf Hf O O O O O O Hf Hf O Hf Hf O O O O O O Hf Hf O Hf Hf Hf O O Hf O Hf O O Hf O Hf O O Hf Hf O Hf O O O O O O Hf O O O O Hf O Hf O O W O O O W O O O O O W W O O O O", "tags": "0110000100011010001011010101101001010110101110000001011100011110110101012221211111212112122112121111211222211121222122222222121122211122112211111111111111111111", "positions_angstrom": [[4.136, 7.156, 6.469], [5.331, 9.455, 14.809], [7.617, 2.829, 11.223], [8.192, 3.64, 8.788], [0.783, 10.255, 6.121], [3.46, 0.611, 9.153], [5.888, 6.121, 8.688], [1.656, 5.808, 15.465], [10.328, 5.417, 8.066], [1.398, 2.364, 6.615], [1.23, 7.497, 6.04], [6.704, 6.143, 12.838], [8.909, 7.561, 16.231], [1.045, 3.868, 6.191], [2.842, 2.752, 10.394], [9.166, 0.664, 8.986], [3.33, 0.616, 7.546], [4.938, 7.411, 9.085], [9.801, 5.562, 18.027], [4.761, 0.127, 7.007], [5.403, 2.168, 12.718], [6.63, 4.531, 12.927], [5.347, 4.935, 7.666], [3.408, 0.577, 11.754], [4.253, 4.158, 8.575], [7.157, 8.99, 17.86], [7.31, 9.97, 7.222], [1.372, 6.883, 10.069], [3.773, 7.051, 13.743], [4.71, 5.647, 6.35], [8.722, 3.596, 10.316], [0.608, 2.029, 7.996], [0.932, 1.259, 5.486], [1.129, 0.714, 10.268], [3.703, 7.352, 8.028], [3.057, 5.17, 10.856], [5.804, 9.42, 7.29], [5.289, 3.832, 10.808], [8.825, 6.659, 10.953], [8.168, 1.87, 6.841], [10.494, 1.503, 9.41], [9.794, 10.191, 6.718], [6.541, 6.652, 16.863], [5.358, 10.188, 13.367], [3.426, 1.202, 14.249], [0.265, 6.257, 5.597], [1.03, 7.616, 7.67], [5.348, 8.243, 6.222], [2.071, 10.156, 7.14], [5.714, 8.797, 8.794], [7.937, 3.423, 7.214], [10.078, 2.731, 10.352], [8.584, 0.428, 7.464], [2.684, 1.154, 10.436], [3.85, 3.981, 10.135], [2.745, 6.744, 10.952], [6.418, 3.913, 7.037], [10.377, 4.962, 6.504], [2.784, 7.264, 5.612], [4.135, 7.468, 10.471], [2.693, 7.269, 12.508], [9.114, 5.054, 10.885], [6.492, 3.562, 16.154], [0.256, 6.779, 8.835], [4.414, 0.935, 12.963], [5.204, 6.659, 13.112], [2.973, 2.084, 6.916], [9.351, 7.27, 9.521], [0.846, 8.879, 5.27], [3.103, 5.936, 14.702], [8.918, 4.305, 6.259], [6.266, 3.304, 11.964], [3.586, 0.298, 23.666], [10.206, 7.296, 22.202], [6.072, 2.047, 21.902], [8.579, 5.492, 19.588], [6.07, 5.546, 21.91], [4.743, 8.696, 18.132], [1.527, 0.977, 16.371], [9.986, 1.948, 18.115], [1.873, 2.48, 18.672], [9.587, 9.675, 17.701], [0.821, 9.045, 21.91], [4.739, 7.261, 20.103], [0.818, 5.547, 21.916], [0.843, 7.06, 18.436], [0.46, 6.128, 14.404], [2.293, 2.047, 23.294], [5.78, 0.087, 18.137], [8.834, 3.795, 23.671], [8.795, 2.052, 21.707], [9.388, 3.409, 16.188], [9.998, 0.24, 20.057], [3.548, 2.054, 21.71], [7.65, 3.472, 18.728], [10.206, 3.796, 22.199], [3.566, 1.882, 19.569], [7.79, 6.586, 13.937], [0.456, 3.809, 17.737], [8.703, 2.043, 19.606], [6.071, 9.046, 21.907], [7.43, 0.403, 19.484], [9.819, 3.826, 20.094], [3.546, 9.044, 21.714], [3.584, 3.796, 23.669], [8.792, 5.545, 21.714], [2.292, 5.545, 23.299], [3.232, 9.077, 19.583], [4.517, 5.765, 17.981], [8.598, 9.192, 19.523], [2.292, 9.045, 23.298], [0.936, 0.505, 18.454], [8.834, 0.299, 23.661], [8.833, 7.296, 23.672], [7.541, 9.045, 23.295], [9.9, 7.381, 19.951], [10.209, 0.297, 22.194], [6.393, 3.795, 23.72], [3.543, 5.545, 21.712], [7.543, 2.047, 23.291], [3.583, 7.295, 23.667], [4.959, 0.297, 22.196], [6.396, 0.298, 23.72], [1.143, 3.795, 23.726], [5.765, 3.995, 18.007], [7.541, 5.545, 23.297], [3.739, 2.827, 16.503], [9.551, 7.392, 14.055], [1.146, 0.297, 23.72], [1.143, 7.298, 23.73], [6.393, 7.297, 23.723], [6.568, 5.463, 19.176], [6.83, 9.025, 15.238], [4.796, 0.128, 20.033], [4.955, 3.796, 22.195], [8.795, 9.042, 21.712], [4.396, 3.812, 19.942], [1.549, 9.058, 18.332], [0.821, 2.048, 21.907], [4.956, 7.294, 22.196], [1.45, 4.351, 16.133], [3.412, 5.649, 19.648], [7.465, 7.471, 19.66], [3.528, 0.455, 17.884], [8.476, 9.252, 16.201], [7.976, 2.177, 14.136], [7.646, 0.821, 16.62], [4.141, 8.352, 14.691], [6.014, 7.221, 18.389], [2.239, 7.316, 19.91], [1.538, 6.962, 16.593], [5.38, 2.066, 18.402], [9.659, 7.422, 12.105], [2.215, 0.33, 20.057], [7.923, 2.492, 15.806], [3.279, 1.222, 16.111], [4.968, 0.064, 15.994], [9.452, 9.473, 14.707], [1.685, 5.166, 18.784], [7.232, 6.728, 11.377]]}, "structure_after_r2SCAN": {"cell_angstrom": [10.5, 10.5, 29.0], "elements": "Si Si O O Si O O Si O Si Si Si O O O O Si Si O O O O Si O O O O O Si O Si O O O O O Si O Si O Si O O O O O O O O O Si O Si Si Si Si O Si O O O O O Si Si O O O O O O Si O Hf O Hf O O O O O O O O O Hf O Hf Hf O O O O O O Hf Hf O Hf Hf O O O O O O Hf Hf O Hf Hf Hf O O Hf O Hf O O Hf O Hf O O Hf Hf O Hf O O O O O O Hf O O O O Hf O Hf O O W O O O W O O O O O W W O O O O", "tags": "0110000100011010001011010101101001010110101110000001011100011110110101012221211111212112122112121111211222211121222122222222121122211122112211111111111111111111", "positions_angstrom": [[4.136, 7.156, 6.469], [5.188, 9.274, 14.805], [7.651, 2.742, 11.217], [8.192, 3.64, 8.788], [0.783, 10.255, 6.121], [3.46, 0.611, 9.153], [5.888, 6.121, 8.688], [1.524, 5.567, 15.394], [10.328, 5.417, 8.066], [1.398, 2.364, 6.615], [1.23, 7.497, 6.04], [6.618, 6.033, 12.783], [8.751, 7.304, 16.202], [1.045, 3.868, 6.191], [2.74, 2.751, 10.335], [9.166, 0.664, 8.986], [3.33, 0.616, 7.546], [4.938, 7.411, 9.085], [9.651, 5.268, 17.997], [4.761, 0.127, 7.007], [5.462, 1.994, 12.736], [6.534, 4.423, 12.847], [5.347, 4.935, 7.666], [3.352, 0.597, 11.76], [4.253, 4.158, 8.575], [7.0, 8.713, 17.853], [7.31, 9.97, 7.222], [1.387, 6.79, 10.053], [3.676, 6.885, 13.737], [4.71, 5.647, 6.35], [8.723, 3.56, 10.311], [0.608, 2.029, 7.996], [0.932, 1.259, 5.486], [1.107, 0.669, 10.252], [3.703, 7.352, 8.028], [3.178, 5.14, 10.895], [5.804, 9.42, 7.29], [5.261, 3.542, 10.74], [8.773, 6.617, 10.942], [8.168, 1.87, 6.841], [10.496, 1.494, 9.402], [9.794, 10.191, 6.718], [6.416, 6.363, 16.85], [5.197, 10.02, 13.374], [3.41, 1.191, 14.278], [0.265, 6.257, 5.597], [1.03, 7.616, 7.67], [5.348, 8.243, 6.222], [2.071, 10.156, 7.14], [5.714, 8.797, 8.794], [7.937, 3.423, 7.214], [10.099, 2.729, 10.342], [8.584, 0.428, 7.464], [2.648, 1.146, 10.416], [3.84, 3.909, 10.114], [2.756, 6.692, 10.941], [6.418, 3.913, 7.037], [10.377, 4.962, 6.504], [2.784, 7.264, 5.612], [4.117, 7.475, 10.465], [2.635, 7.186, 12.5], [9.075, 5.018, 10.899], [6.372, 3.265, 16.14], [0.256, 6.779, 8.835], [4.371, 0.851, 12.975], [5.119, 6.535, 13.102], [2.973, 2.084, 6.916], [9.347, 7.251, 9.537], [0.846, 8.879, 5.27], [2.98, 5.744, 14.65], [8.918, 4.305, 6.259], [6.258, 3.143, 11.925], [3.405, 0.001, 23.651], [10.024, 6.999, 22.187], [5.891, 1.75, 21.887], [8.427, 5.198, 19.557], [5.888, 5.249, 21.894], [4.584, 8.406, 18.116], [1.427, 0.814, 16.338], [9.843, 1.662, 18.087], [1.716, 2.203, 18.676], [9.44, 9.373, 17.713], [0.639, 8.748, 21.895], [4.577, 6.96, 20.09], [0.637, 5.25, 21.9], [0.682, 6.783, 18.391], [0.336, 5.874, 14.326], [2.112, 1.75, 23.279], [5.628, -0.195, 18.158], [8.653, 3.498, 23.656], [8.614, 1.755, 21.692], [9.285, 3.161, 16.17], [9.847, -0.047, 20.041], [3.367, 1.756, 21.695], [7.502, 3.161, 18.68], [10.024, 3.499, 22.184], [3.406, 1.603, 19.557], [7.701, 6.448, 13.896], [0.336, 3.534, 17.666], [8.561, 1.759, 19.574], [5.889, 8.748, 21.892], [7.281, 0.116, 19.483], [9.65, 3.537, 20.084], [3.365, 8.747, 21.698], [3.402, 3.499, 23.654], [8.611, 5.248, 21.699], [2.11, 5.248, 23.284], [3.065, 8.783, 19.571], [4.365, 5.486, 17.966], [8.438, 8.904, 19.512], [2.11, 8.748, 23.282], [0.788, 0.22, 18.432], [8.653, 0.002, 23.646], [8.652, 6.999, 23.657], [7.359, 8.748, 23.28], [9.739, 7.081, 19.928], [10.027, -0.0, 22.179], [6.212, 3.498, 23.705], [3.362, 5.248, 21.697], [7.361, 1.75, 23.276], [3.402, 6.998, 23.652], [4.777, -0.0, 22.181], [6.214, 0.001, 23.705], [0.962, 3.498, 23.711], [5.604, 3.688, 17.979], [7.359, 5.248, 23.282], [3.663, 2.658, 16.651], [9.47, 7.208, 14.05], [0.964, 0.0, 23.705], [0.962, 7.001, 23.715], [6.211, 7.0, 23.708], [6.416, 5.158, 19.152], [6.679, 8.817, 15.221], [4.623, -0.176, 20.023], [4.774, 3.499, 22.18], [8.613, 8.745, 21.697], [4.222, 3.527, 19.925], [1.416, 8.783, 18.293], [0.639, 1.751, 21.892], [4.774, 6.997, 22.181], [1.338, 4.104, 16.07], [3.249, 5.358, 19.624], [7.299, 7.178, 19.637], [3.394, 0.223, 17.855], [8.316, 9.002, 16.199], [7.887, 1.935, 14.125], [7.571, 0.546, 16.597], [4.009, 8.167, 14.724], [5.856, 6.931, 18.362], [2.072, 7.024, 19.873], [1.354, 6.704, 16.539], [5.266, 1.77, 18.45], [9.582, 7.368, 12.119], [2.061, 0.04, 20.03], [7.827, 2.226, 15.797], [3.181, 1.08, 16.129], [4.83, -0.123, 15.996], [9.331, 9.276, 14.743], [1.538, 4.898, 18.718], [7.165, 6.66, 11.346]]}, "run_times": ["melt and quench of 2 cells with the learned potential PET-MAD, 64 runs (160 atoms): 2,167 to 4,503 s each on 4 vCPUs (AMD EPYC, Intel Xeon).", "r²SCAN relaxation, 128 runs (160 atoms): 120 to 863 s each on 16 vCPUs (AMD EPYC, Intel Xeon).", "HSE06 single point, 4 runs (160 atoms): 440 to 1,287 s each on 16 vCPUs (AMD EPYC, Intel Xeon)."]}